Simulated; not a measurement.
{"material": "amorphous Hf₇₄Ti₂₆ oxide", "family": "amorphous high-κ oxides", "design": {"base": "Hf", "second": "Ti", "second_percent": 26, "third": null, "third_percent": 0, "fourth": null, "fourth_percent": 0, "nitrogen": 0}, "nominal_atomic_percent": {"Hf": 24.67, "O": 66.67, "Ti": 8.67}, "method": "One cell of this glass, which learned potentials quenched from the melt and DFT then relaxed. One cell's values scatter about the glass's. Springs kept the hot anions from pairing. So fast a quench leaves more disorder than a real glass has, and the composition may really crystallise or unmix. VASP then calculated the cells in r²SCAN+rVV10 at one k-point, without spin. A cell counts as relaxed if no force is over 0.15 eV/Å. A learned potential proposes how the ions follow a strain or a field, and directions in which it slides are pinned. That can leave one cell's modulus a fifth too high. The moduli are Voigt's averages, an upper bound. Neighbours are counted within 1.32 times the cation's usual distance to its three nearest anions, and their means are over the cations. The mean bond length averages each kind of bond's median. The formation energy is from the elements' crystals and molecules, whose runs had their own cutoff and k-meshes, with no correction. The electrons' responses are plain r²SCAN's. The spectrum is of independent electrons on a finer mesh, with the empty bands raised by HSE06's shift. Tauc's line is fitted where α is 30,000 to 200,000 per cm, and no gap is given where it ends well below the cells' lowest transitions. The index is at 633 nm, from ε∞ in a finite field, with that spectrum's dispersion.", "check_against_measurements": {"summary": "Against measurements on dense films and bulk glasses of oxides and oxynitrides, this method's mean error, and its root-mean-square error in a change, were: density 1% low and 5% (45 cases); Young's modulus 18% low and 21% (29 cases); index 1% high and 3% (34 cases); dielectric constant κ 3% low and 37% (76 cases); Tauc gap 13% low and 23% (31 cases, and 1 with no value). Over amorphous materials of all sorts, they were 1% high and 2% for 50 bond lengths, and 1% high and 13% for 53 coordination numbers. No formation energy or thermal conductivity was compared.", "properties": {"density": {"bar": "met", "least_change_taken_as_resolved": "12%"}, "Young's modulus": {"bar": "missed, with an error in a change of 21% (23% among films), against a bar of 11% and 64% for predicting no change", "least_change_taken_as_resolved": "26%"}, "refractive index": {"bar": "missed, with an error in a change of 4.1% among films, against a bar of 3.5% and 19% for predicting no change", "least_change_taken_as_resolved": "7%"}, "dielectric constant κ": {"bar": "missed, with an error in a change of 37% (45% among films), against a bar of 15% and 90% for predicting no change", "least_change_taken_as_resolved": "57%"}, "Tauc gap": {"bar": "missed, with an error in a change of 23%, against a bar of 9% and 39% for predicting no change", "least_change_taken_as_resolved": "26%"}, "mean bond length": {"bar": "missed, with an error in a change of 2.7% among films, against a bar of 2% and 22% for predicting no change", "least_change_taken_as_resolved": "4%"}, "mean coordination number": {"bar": "missed, with an error in a change of 13% (15% among films), against a bar of 10% and 69% for predicting no change", "least_change_taken_as_resolved": "17%"}}}, "atoms_in_the_cell": {"Hf": 25, "O": 68, "Ti": 9}, "density_g_per_cm3": 8.2, "youngs_modulus_gpa": 140.908, "mean_coordination": 6.324, "mean_bond_length_angstrom": 2.068, "formation_energy_ev_per_atom": -3.616, "static_dielectric_constant": 21.677, "refractive_index": 2.188, "tauc_gap_ev": 4.19, "bulk_modulus_gpa": 140.893, "shear_modulus_gpa": 52.841, "electronic_dielectric_constant": 4.608, "hse06_gap_between_levels_at_gamma_ev": 4.169, "failures": [], "structure_from_the_learned_potential": {"cubic_cell_side_angstrom": 10.708, "positions_angstrom": {"Hf": [[8.631, 5.566, 5.249], [3.783, 3.24, 4.974], [4.664, 1.4, 9.939], [9.838, 7.954, 7.297], [8.76, 3.363, 8.388], [0.519, 3.105, 6.333], [7.408, 2.613, 0.585], [10.004, 8.458, 10.433], [10.622, 0.776, 9.026], [6.279, 5.245, 2.924], [1.946, 7.92, 1.683], [9.656, 10.457, 1.954], [3.182, 6.095, 7.429], [9.602, 2.844, 3.026], [8.333, 10.374, 4.971], [6.552, 8.428, 2.93], [1.867, 2.128, 1.272], [10.587, 4.946, 0.158], [3.954, 10.421, 2.09], [10.16, 6.724, 3.005], [1.399, 0.487, 4.102], [6.513, 9.447, 10.222], [7.445, 6.012, 10.681], [3.823, 4.939, 0.215], [4.945, 8.247, 5.378]], "O": [[4.477, 4.228, 6.556], [8.329, 1.778, 4.418], [4.697, 9.298, 3.635], [9.313, 6.46, 0.83], [5.409, 2.163, 4.582], [10.204, 9.449, 8.658], [1.638, 7.046, 3.636], [3.384, 3.049, 10.006], [2.711, 3.907, 1.686], [1.497, 1.915, 7.776], [3.415, 8.903, 0.767], [2.033, 10.321, 8.508], [2.046, 4.271, 4.494], [6.953, 0.703, 6.276], [4.554, 9.979, 9.495], [8.499, 4.256, 10.37], [1.093, 7.289, 7.111], [6.301, 7.455, 9.801], [10.608, 4.084, 8.957], [4.353, 5.244, 8.949], [10.22, 10.379, 3.973], [6.673, 6.859, 1.631], [5.586, 6.873, 4.003], [0.989, 2.101, 10.16], [5.792, 9.588, 1.376], [3.165, 7.143, 5.66], [7.053, 5.338, 8.579], [10.535, 8.454, 1.923], [1.292, 8.002, 10.441], [2.139, 9.676, 2.799], [4.35, 9.864, 6.595], [4.38, 4.582, 3.494], [3.287, 7.62, 8.7], [7.761, 3.804, 2.245], [0.224, 2.246, 4.596], [1.946, 4.412, 7.318], [8.132, 6.925, 6.659], [6.777, 9.084, 7.968], [1.847, 5.071, 10.086], [8.168, 6.695, 3.561], [5.71, 1.589, 0.933], [8.618, 1.474, 1.708], [10.29, 7.244, 5.076], [9.645, 4.369, 6.537], [8.314, 9.367, 0.398], [9.379, 9.549, 6.331], [10.703, 3.491, 1.43], [4.361, 1.332, 7.789], [6.817, 8.951, 5.075], [2.59, 1.587, 5.575], [8.049, 9.733, 3.029], [6.035, 3.024, 9.446], [8.857, 1.817, 9.686], [5.303, 6.881, 6.982], [7.109, 3.231, 7.083], [7.086, 4.404, 4.724], [3.134, 0.752, 0.468], [9.819, 1.926, 7.352], [0.903, 5.902, 1.751], [10.64, 10.462, 0.149], [3.438, 6.379, 1.624], [5.821, 4.714, 0.785], [6.55, 0.556, 9.21], [1.783, 9.732, 5.608], [0.421, 1.238, 2.342], [9.896, 4.769, 3.779], [2.983, 1.394, 2.987], [8.983, 7.214, 9.099]], "Ti": [[6.953, 2.515, 5.355], [6.778, 7.212, 7.932], [2.549, 5.241, 3.018], [5.879, 10.699, 7.544], [2.901, 0.371, 7.046], [1.778, 3.46, 9.013], [5.697, 4.149, 8.094], [1.454, 7.896, 5.39], [2.88, 9.027, 9.634]]}}, "structure_relaxed_by_dft": {"cubic_cell_side_angstrom": 10.66, "positions_angstrom": {"Hf": [[8.553, 5.509, 5.246], [3.816, 2.924, 4.595], [4.639, 1.393, 9.924], [9.705, 7.908, 7.29], [8.827, 3.375, 8.306], [0.638, 3.174, 6.234], [7.376, 2.627, 0.531], [9.96, 8.411, 10.43], [10.565, 0.748, 8.989], [6.244, 5.221, 2.857], [1.971, 7.934, 1.762], [9.569, 10.42, 1.968], [2.999, 6.232, 7.543], [9.541, 2.851, 3.006], [8.219, 10.4, 4.983], [6.528, 8.387, 2.941], [1.836, 2.153, 1.242], [10.604, 4.968, 0.148], [4.023, 10.467, 2.135], [10.102, 6.698, 3.006], [1.333, 0.481, 4.099], [6.474, 9.36, 10.197], [7.451, 5.989, 10.605], [3.815, 4.976, 0.155], [4.885, 8.174, 5.354]], "O": [[4.805, 3.52, 6.265], [8.265, 1.877, 4.457], [4.629, 9.228, 3.627], [9.32, 6.44, 0.87], [5.498, 1.958, 4.155], [10.111, 9.38, 8.643], [1.611, 7.034, 3.671], [3.363, 3.04, 10.026], [2.693, 3.946, 1.614], [1.614, 1.974, 7.695], [3.447, 8.906, 0.857], [1.971, 10.302, 8.53], [2.089, 4.187, 4.442], [6.811, 0.766, 6.26], [4.537, 9.946, 9.51], [8.529, 4.255, 10.279], [1.053, 7.275, 7.199], [6.215, 7.379, 9.771], [0.004, 4.092, 8.916], [4.278, 5.068, 8.738], [10.106, 10.395, 4.007], [6.679, 6.848, 1.614], [5.53, 6.823, 3.981], [1.013, 2.083, 10.069], [5.78, 9.586, 1.4], [3.072, 7.137, 5.707], [6.967, 5.293, 8.548], [10.493, 8.461, 1.978], [1.301, 8.028, 10.487], [2.153, 9.727, 2.829], [4.281, 9.769, 6.603], [4.384, 4.512, 3.38], [3.339, 7.618, 8.886], [7.756, 3.847, 2.17], [0.238, 2.28, 4.531], [2.031, 4.439, 7.23], [8.019, 6.859, 6.649], [6.682, 8.978, 7.939], [1.905, 5.171, 9.953], [8.13, 6.719, 3.594], [5.667, 1.615, 0.967], [8.56, 1.501, 1.693], [10.22, 7.202, 5.133], [9.724, 4.425, 6.504], [8.261, 9.273, 0.458], [9.221, 9.507, 6.341], [0.025, 3.495, 1.409], [4.321, 1.255, 7.814], [6.735, 8.927, 5.079], [2.583, 1.487, 5.524], [7.941, 9.78, 3.051], [6.019, 2.952, 9.343], [8.827, 1.814, 9.611], [5.16, 6.745, 6.935], [7.26, 3.318, 6.998], [7.015, 4.396, 4.638], [3.096, 0.729, 0.501], [9.899, 1.949, 7.305], [0.94, 5.903, 1.765], [10.545, 10.427, 0.158], [3.456, 6.384, 1.63], [5.819, 4.7, 0.707], [6.532, 0.506, 9.198], [1.669, 9.684, 5.637], [0.413, 1.22, 2.31], [9.84, 4.768, 3.761], [2.99, 1.539, 3.012], [8.924, 7.127, 9.12]], "Ti": [[6.776, 2.538, 5.294], [6.628, 7.083, 7.899], [2.553, 5.224, 3.002], [5.819, 10.605, 7.538], [2.857, 0.359, 7.044], [1.834, 3.442, 8.922], [5.674, 3.997, 7.923], [1.379, 7.869, 5.42], [2.853, 9.075, 9.727]]}}, "run_times": ["melt and quench on the learned potential PET-MAD-S 1.6 (with VASP's single points, to correct its pressure), 5 runs (102 atoms): 5,267 to 8,863 s each on 4 vCPUs (Intel Xeon).", "r²SCAN+rVV10 relaxation in VASP, 6 runs (99 to 102 atoms): 374 to 1,649 s each on 16 vCPUs (AMD EPYC, Intel Xeon).", "r²SCAN response to a field in VASP, 4 runs (99 to 102 atoms): 956 to 2,275 s each on 16 vCPUs (AMD EPYC, Intel Xeon).", "r²SCAN+rVV10 force constants in VASP, 4 runs (99 to 102 atoms): 654 to 2,496 s each on 16 vCPUs (AMD EPYC, Intel Xeon).", "r²SCAN+rVV10 elastic constants in VASP, 6 runs (99 to 102 atoms): 1,100 to 1,290 s each on 16 vCPUs (AMD EPYC, Intel Xeon).", "HSE06 levels in VASP, 4 runs (99 to 102 atoms): 281 to 461 s each on 16 vCPUs (AMD EPYC).", "r²SCAN optical spectrum in VASP, 4 runs (99 to 102 atoms): 644 to 1,222 s each on 16 vCPUs (AMD EPYC).", "melt and quench on the learned potential PET-MAD-S 1.6 (99 atoms): 8,098 s on 4 vCPUs (AMD EPYC)."]}